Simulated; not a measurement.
{"formula": "AgCdAsO4", "space_group": "Fdd2", "property": "orbital make-up of the electronic states", "method": {"name": "r²SCAN, with Löwdin's projections of the states", "program": "our DFT code", "known_error": "In our tests on 61 crystals, our DFT code and VASP agreed within 0.05 eV on a centre and 1 point on a share nine times in ten, but another choice of orbitals often changes a share by 10 to 60% of itself, and typically moves a centre by 0.1 eV, or by 0.3 for an early metal's d and 0.7 for a metal's p."}, "notes": ["Our DFT code projects the states on free atoms' orbitals, made orthogonal by Löwdin's method, and our own script averages over energy, so counts and shares are approximate.", "A shell's centre is the mean energy of the middle 80% of its filled states, over all its element's atoms, and its marks are the means around their 10% and 90% points. Its count includes its share of the bonds, so a formally empty shell has one too.", "What a shell has below the lowest energy that is counted, as in the 2s bands of N, O and F, is left out, so its count can be short.", "In our tests against measurement (in arXiv:1505.05245 and arXiv:2007.11150), r²SCAN put the d states of Zn and Cd 1.6 to 3.2 eV too high.", "Energies are from the valence-band top, and states are counted down to −12 eV, or −17 for Cd 4d and As 4s. A shell may have gaps between its marks, so its centre is a mean and needn't be a level. Weight in a distant band can pull a mark far out, and the centre too.", "The shares of the highest filled and the lowest empty state are means over any states that are degenerate with them. Those within 0.3 eV can differ, since a flatter band nearby can outweigh that state.", "The remaining notes are on the crystal's structure and ground state.", "r²SCAN puts Cu's and Ag's filled d levels too high, so such a compound's gap is typically 0.8 to 1.5 eV too narrow, and can close."], "caution": "Some of these results are doubtful; see the notes after them.", "structure": {"cell": {"a": 6.067, "b": 12.441, "c": 10.112}, "sites": [["Ag", "8a", 0, 0, 0], ["Cd", "8a", 0, 0, 0.3588], ["As", "8a", 0, 0, 0.6712], ["O", "16b", 0.0687, 0.1834, 0.0181], ["O", "16b", 0.1226, 0.3341, 0.8123]], "relaxed_in": "r²SCAN", "starting_structure": "a calculated one, made by putting other elements into a structure from the Materials Project or the Crystallography Open Database and relaxing it with the learned potential PET-OMat"}, "values": {"filled_shells": {"Ag 4d": {"electrons_per_atom": 9.9, "centre_eV": -1.58, "lower_mark_eV": -3.2, "upper_mark_eV": -0.4}, "Cd 4d": {"electrons_per_atom": 9.9, "centre_eV": -7.17, "lower_mark_eV": -7.7, "upper_mark_eV": -5.2}, "As 4s": {"electrons_per_atom": 0.5, "centre_eV": -9.41, "lower_mark_eV": -9.7, "upper_mark_eV": -7.2}, "As 4p": {"electrons_per_atom": 1.2, "centre_eV": -5.57, "lower_mark_eV": -7.4, "upper_mark_eV": -3.3}, "O 2p": {"electrons_per_atom": 5.1, "centre_eV": -3.54, "lower_mark_eV": -7.0, "upper_mark_eV": -1.2}}, "shares_within_0.3_eV_of_the_valence_band_top_percent": {"Ag 4d": 59, "O 2p": 37, "As 4p": 1, "the rest": 3}, "shares_within_0.3_eV_of_the_conduction_band_bottom_percent": {"As 4s": 8, "O 2p": 7, "Ag 4d": 3, "the rest": 82}, "shares_of_the_highest_filled_state_percent": {"Ag 4d": 57, "O 2p": 39, "As 4p": 1, "the rest": 3}, "shares_of_the_lowest_empty_state_percent": {"As 4s": 8, "Ag 4d": 4, "O 2p": 3, "the rest": 85}}, "ground_state": {"method": "r²SCAN", "program": "our DFT code", "energy_above_hull_meV_per_atom": 0, "magnetic_order": "none"}, "notes_on_the_results": {"notes": ["The rest of the states lies in shells that aren't named, such as most elements' outer s, or in no orbital, as between the atoms. At the conduction-band bottom it is so large that the named shells are a poor description. Most metals' empty p shells aren't projected on, so their neighbours' counts and shares take in part of that weight."]}, "run_times": {"this_property": ["Our DFT code, r²SCAN single point with density of states (14 atoms, 6×6×6 k-mesh, 12×12×12 k-mesh for the density of states): 32 s on 16 vCPUs (AMD EPYC)."]}}